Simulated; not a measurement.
{"formula": "Ti8In2Sb", "space_group": "C2/m", "property": "orbital make-up of the electronic states", "method": {"name": "r²SCAN, with Löwdin's projections of the states", "program": "our DFT code", "known_error": "In our tests on 61 crystals, our DFT code and VASP agreed within 0.05 eV on a centre and 1 point on a share nine times in ten, but another choice of orbitals often changes a share by 10 to 60% of itself, and typically moves a centre by 0.1 eV, or by 0.3 for an early metal's d and 0.7 for a metal's p."}, "notes": ["Our DFT code projects the states on free atoms' orbitals, made orthogonal by Löwdin's method, and our own script averages over energy, so counts and shares are approximate.", "A shell's centre is the mean energy of the middle 80% of its filled states, over all its element's atoms, and its marks are the means around their 10% and 90% points. Its count includes its share of the bonds, so a formally empty shell has one too.", "Energies are from the Fermi level, and states are counted down to −17 eV. A shell may have gaps between its marks, so its centre is a mean and needn't be a level. Weight in a distant band can pull a mark far out, and the centre too.", "Densities of states are of both spins, and are converged to about 5%, except beside narrow peaks and in dips. Those at the Fermi level are averaged over about 0.1 eV, so beside a steep edge they take in its tail.", "The rest of the states lies in shells that aren't named, such as most elements' outer s, or in no orbital, as between the atoms. Most metals' empty p shells aren't projected on, so their neighbours' counts and shares take in part of that weight.", "These states are calculated without spin–orbit coupling, which would split In 5p and Sb 5p.", "The remaining notes are on the crystal's structure and ground state.", "r²SCAN can give a metal moments that are too large, or that the real one lacks, and can choose the wrong order."], "values": {"filled_shells": {"Ti 3d": {"electrons_per_atom": 2.9, "centre_eV": -1.3, "lower_mark_eV": -3.4, "upper_mark_eV": -0.4}, "In 5s": {"electrons_per_atom": 1.2, "centre_eV": -6.24, "lower_mark_eV": -8.2, "upper_mark_eV": -3.0}, "In 5p": {"electrons_per_atom": 2.6, "centre_eV": -2.68, "lower_mark_eV": -5.9, "upper_mark_eV": -0.7}, "Sb 5s": {"electrons_per_atom": 1.5, "centre_eV": -10.79, "lower_mark_eV": -11.2, "upper_mark_eV": -8.2}, "Sb 5p": {"electrons_per_atom": 3.8, "centre_eV": -4.21, "lower_mark_eV": -5.4, "upper_mark_eV": -2.2}}, "states_at_the_fermi_level_per_eV_per_atom": 0.5, "mean_states_per_eV_per_atom_in_ranges_from_the_fermi_level": {"−1.5 to 0 eV": 1.14, "−0.3 to 0 eV": 0.68, "0 to 0.3 eV": 0.74, "0 to 1.5 eV": 1.07}, "shares_at_the_fermi_level_percent": {"Ti 3d": 86, "In 5p": 6, "Sb 5p": 1, "the rest": 6}, "states_at_the_fermi_level_per_eV_per_atom_of_its_element": {"Ti 3d": 0.59, "In 5s": 0.011, "In 5p": 0.17, "Sb 5s": 0.007, "Sb 5p": 0.075}}, "structure": {"cell": {"a": 15.307, "b": 3.966, "c": 6.928, "beta": 107.07}, "sites": [["Ti", "4i", 0.0815, 0, 0.4428], ["Ti", "4i", 0.183, 0, 0.9293], ["Ti", "4i", 0.3687, 0, 0.8143], ["Ti", "4i", 0.449, 0, 0.2747], ["In", "4i", 0.2755, 0, 0.359], ["Sb", "2a", 0, 0, 0]], "relaxed_in": "r²SCAN", "starting_structure": "a calculated one from the Alexandria database"}, "ground_state": {"method": "r²SCAN", "program": "our DFT code", "energy_above_hull_meV_per_atom": 33, "magnetic_order": "antiferromagnetic"}, "notes_on_the_results": {"notes": ["Within 1.5 eV of the Fermi level the density of states, per eV and atom and averaged over about 0.1 eV, is highest (1.62) at −1.10 eV. It stays above half of that from −1.73 to −0.28 eV, which reaches beyond those 1.5 eV. Within 1.5 eV of the Fermi level it is lowest (0.50) at the Fermi level."]}, "run_times": {"this_property": ["Our DFT code, r²SCAN single point with density of states (22 atoms, 135 k-points, 850-point k-mesh for the density of states, spin-polarised): 5.9 min on 16 vCPUs (AMD EPYC)."]}}